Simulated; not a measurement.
{"formula": "Nb4Cr2Ga3C3", "space_group": "C2/c", "property": "Bader charges", "method": {"name": "r²SCAN, with Bader's analysis of the density", "program": "our DFT code", "known_error": "In our tests on over 100 crystals, our DFT code's and VASP's mean charges of an element differed by 0.01 e in the median, and by about 0.3 e at most, in perchlorates, where our DFT code's match a calculation with all the electrons."}, "notes": ["A Bader charge is not an oxidation state: in a salt it's usually smaller, and in an alloy it also counts how the atoms share the space.", "Our own script averages the atoms' charges, and gives any maximum of the density on a bond between two like atoms of a non-metal or metalloid to those atoms.", "Electrons between the atoms, as in an electride, count as an atom's unless the density has a maximum there.", "The remaining notes are on the crystal's structure and ground state.", "r²SCAN puts the magnetic metals Cr, Fe and Co too low in energy beside many of their compounds, so one that has been made can seem unstable, most of all where that element is among its competing phases.", "r²SCAN can give a metal moments that are too large, or that the real one lacks, and can choose the wrong order."], "caution": "The crystal's structure or ground state is in some doubt; see the notes after the results.", "values": {"mean_charges_e": {"Nb": 1.35, "Cr": 0.92, "Ga": -0.63, "C": -1.78}, "mean_basin_volumes_Å3": {"Nb": 13.4, "Cr": 10.4, "Ga": 18.6, "C": 11.0}}, "structure": {"cell": {"a": 9.329, "b": 5.385, "c": 13.333, "beta": 103.53}, "sites": [["Nb", "8f", 0.1134, 0.0855, 0.0916], ["Nb", "8f", 0.2206, 0.083, 0.4085], ["Cr", "8f", 0.0546, 0.4172, 0.916], ["Ga", "4e", 0, 0.882, 0.25], ["Ga", "8f", 0.1486, 0.4348, 0.2504], ["C", "4c", 0.25, 0.25, 0], ["C", "8f", 0.0819, 0.2539, 0.5001]], "relaxed_in": "r²SCAN", "starting_structure": "a calculated one from the Open Quantum Materials Database"}, "ground_state": {"method": "r²SCAN", "program": "our DFT code", "energy_above_hull_meV_per_atom": 65, "magnetic_order": "antiferromagnetic"}, "notes_on_the_results": {"notes": ["The remaining notes are on the crystal's structure and ground state.", "Against the structure on which the magnetic orders were first compared, the lowest one's relaxation strains the crystal by up to 1.5% and shifts atoms by up to 0.04 Å."]}, "run_times": {"this_property": ["Our DFT code, r²SCAN single point with Bader charges (24 atoms, 288 k-points, spin-polarised): 2.9 min on 16 vCPUs (AMD EPYC)."]}}